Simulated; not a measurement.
{"formula": "AgFeSi2O6", "space_group": "C2/c", "property": "refractive index and optical absorption", "method": {"name": "r²SCAN+U by independent particles, moved to HSE06's gap, without excitons, local fields, phonons or spin–orbit coupling", "program": "dft", "known_error": "We have no test on magnets, and in our tests on 54 other crystals with direct gaps over 1.2 eV, it missed the refractive index measured below the gap by 3% on average."}, "notes": ["In a magnet one shift for all transitions is crude, and those within an ion's own shell, which colour many such crystals, are missing.", "The onsets share the error of HSE06's gap. In our tests on 44 magnetic insulators of 3d metals, HSE06 missed the measured gap, mostly an edge of absorption, by 0.7 eV on average, and was usually too wide.", "The remaining notes are on the crystal's structure and ground state.", "In our tests on oxides, the gap in r²SCAN with a U missed measured ones by 0.5 eV on average, and was about as often too wide as too narrow.", "r²SCAN+U can choose the wrong magnetic order, or give one to a crystal that really has none."], "structure": {"cell": {"a": 9.736, "b": 8.952, "c": 5.335, "beta": 106.89}, "sites": [["Ag", "4e", 0, 0.2037, 0.25], ["Fe", "4e", 0, 0.6055, 0.25], ["Si", "8f", 0.211, 0.0874, 0.7742], ["O", "8f", 0.1143, 0.429, 0.132], ["O", "8f", 0.1509, 0.0069, 0.9981], ["O", "8f", 0.1456, 0.2527, 0.7164]], "relaxed_in": "r²SCAN+U (U = 2.5 eV on Fe)", "starting_structure": "a calculated one from the Open Quantum Materials Database"}, "values": {"refractive_index_at_long_wavelengths": 1.85, "electronic_permittivity": 3.43, "refractive_index_at_589_nm": 1.9, "refractive_index_at_589_nm_by_polarisation": {"at 15° from c": 1.87, "along b": 1.9, "at 32° from a": 1.91}, "birefringence_at_long_wavelengths": 0.034, "birefringence_at_589_nm": 0.041, "abbe_number": 24, "onset_of_direct_absorption_at_1_per_μm_eV": 3.35, "onset_above_band_gap_eV": 0.03, "onset_of_direct_absorption_at_10_per_μm_eV": 3.47, "direct_absorption_at_589_nm_per_μm": 0, "efficiency_of_an_ideal_solar_cell_0.5_μm_thick_by_direct_absorption_percent": 1.9}, "ground_state": {"method": "r²SCAN+U", "program": "dft", "energy_above_hull_meV_per_atom": 32, "magnetic_order": "antiferromagnetic"}, "notes_on_the_results": {"notes": ["Every transition is moved up by 1.26 eV, which makes the least direct gap 3.33 eV, as in HSE06. That is also its band gap, to within 0.02 eV.", "The transition across r²SCAN+U's least direct gap is forbidden or nearly so: its Kane energy 2|p|²/m is under 0.01 eV. The first transition at that point whose mean Kane energy is 1 eV or more lies 2.96 eV higher.", "Some polarisation reaches 1 per μm at 3.34 eV, and at 3.43 eV all of them do, a spread of 0.09 eV. The first polarisation lies along b and the last along c, 90° apart.", "Up to 10 eV, the mean ε₂, smoothed by 0.1 eV, has peaks of 0.89 at 3.6 eV, 0.89 at 4.5 eV, 1.8 at 5.8 eV and 1.7 at 7.7 eV."]}, "run_times": {"this_property": ["HSE06 single point with band energies (40 atoms, 20 k-points, bands at 7 k-points, spin-polarised): 3.1 min on 16 vCPUs (Intel Xeon).", "r²SCAN+U single point with independent-particle optics (40 atoms, 84 k-points, 282 bands, k·p interpolation between the k-points, spin-polarised): 82 s on 16 vCPUs (AMD EPYC).", "r²SCAN+U single point with independent-particle optics (40 atoms, 84 k-points, 1 k-point for the optics, 74 empty bands, spin-polarised): 71 s on 16 vCPUs (Intel Xeon).", "Together these used 91 vCPU-minutes."]}}